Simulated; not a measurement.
{"formula": "Cu3PdO6", "space_group": "P2/m", "property": "band gap", "method": {"name": "HSE06, without phonons or spin–orbit coupling", "program": "dft", "known_error": "In our tests on nine magnetic oxides of copper, HSE06's gap was always wider than the measured one, by 1.4 eV on average."}, "notes": ["The least direct gap is taken within one spin.", "Coordinates of k are in the reciprocal axes of the conventional cell.", "The remaining notes are on the crystal's structure and ground state.", "r²SCAN binds monovalent Cu in oxides too weakly against divalent Cu and the metal, by about 0.1 eV for each Cu atom in our test against measurement. So it makes Cu₂O unstable against CuO and Cu, though the real one is stable.", "Without a U, r²SCAN can turn an insulating oxide or halide with moments into a metal.", "r²SCAN can give a metal moments that are too large, or that the real one lacks, and can choose the wrong order."], "caution": "Some of these results are doubtful; see the notes after them.", "structure": {"cell": {"a": 5.831, "b": 3.021, "c": 6.056, "beta": 109.15}, "sites": [["Cu", "1a", 0, 0, 0], ["Cu", "1e", 0.5, 0.5, 0], ["Cu", "1f", 0, 0.5, 0.5], ["Pd", "1g", 0.5, 0, 0.5], ["O", "2m", 0.1262, 0, 0.3334], ["O", "2m", 0.2887, 0, 0.965], ["O", "2n", 0.402, 0.5, 0.662]], "relaxed_in": "r²SCAN", "starting_structure": "a calculated one from the Alexandria database"}, "values": {"band_gap_eV": 0.65, "gap_type": "between opposite spins", "valence_top_at": "Γ", "conduction_bottom_at": "zone-boundary point k = (0.5, 0.5, −0.5)", "least_direct_gap_eV": 1.17, "least_direct_gap_at": "zone-boundary point k = (0.5, 0.5, 0)", "sizes_of_the_largest_moments_within_atomic_spheres_μB": {"Cu": 1.11, "O": 0.25}}, "ground_state": {"method": "r²SCAN", "program": "dft", "energy_above_hull_meV_per_atom": 53, "band_gap_eV": 0.0, "magnetic_order": "ferromagnetic", "kind_of_order_is_decided_in_this_method": false}, "notes_on_the_results": {"notes": ["The valence top is in the majority spin, and the conduction bottom in the other.", "HSE06's run for the gap ends with other moments than the ground state's: the net moment per formula unit goes from 2.42 to 3.00 μB.", "The structure was relaxed as a metal's, since r²SCAN leaves it no gap.", "The remaining notes are on the crystal's structure and ground state.", "The crystal's relaxation moved far from the starting structure.", "The crystal's relaxation began in space group Cmmm with 10 atoms in the primitive cell, and didn't keep that symmetry.", "The magnetic order is undecided, since an order that lay near or below parallel spins in rougher runs has no final run on this structure."]}, "run_times": {"this_property": ["HSE06 single point with band energies, 3 runs (10 atoms, 150 k-points, spin-polarised): from 29 s (bands at 5 k-points) to 35 s (bands at 11 k-points) on 16 vCPUs (AMD EPYC), summing to 94 s.", "PBEsol+U single point, 6 runs (10 atoms, 45 k-points, spin-polarised): 7 to 8 s each on 4 vCPUs, summing to 47 s.", "PBEsol+U search for the lowest filling of the orbitals (10 atoms, 45 k-points, spin-polarised, light settings): 43 s on 4 vCPUs (Intel Xeon).", "Together these used 31 vCPU-minutes."]}}